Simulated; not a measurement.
{"series": "Core levels after adsorption of the compounds MCl5 on amorphous SiO₂ with 4.1 OH per nm²", "what_changes": "the central atom M", "about": "These values are gathered from the members' own records, and the series may have further members that aren't given here. A pair of members is compared in the methods that have both. The methods disagree on it if two put it in opposite orders, each by more than any stated margin, and it's otherwise too close to tell if one is within that margin. Signs are counted likewise. A percentage is null where the mean size is within the margin. Agreement between methods doesn't show that they're right.", "quantities": [{"quantity": "shift of the named atom's line from the free molecule's, in eV", "methods_and_checks": ["Plane-wave PAW DFT in VASP 6.6.1, as the difference of total energies with and without a core hole, corrected on a surface for the hole's periodic images. Each functional takes the same structure, which r²SCAN+rVV10 in our DFT code relaxed, mostly from a learned potential's proposal. Each element's binding energies are tied to one measured line, so the functionals' agreement on their size shows little, and it's their changes between members that test them. The runs have a frozen core, and on our test molecules r²SCAN's 2p shifts of Al, Si, P and S were on average 6 to 7% larger than all-electron PySCF's, by up to 0.6 eV, and some metals' were off by as large a share or more. A small shift whose initial- and final-state parts nearly cancel can be off by a larger one. A member with unlike atoms of an element gives the sort that its note names. Unless the quantity names an element, that atom can be of another element from one member to the next, as the one that binds comes first. Outside metals each face has its own zero, its vacuum level, so a change of binding energy between faces includes that of their potentials, and spectra wouldn't show it as it stands. Members can differ in their site and coverage, and their own records have the known errors."], "members": [{"member": "NbCl5", "note": "3d5/2 of Nb in NbCl5, bonded to 5 Cl, and to O of the surface; counted from free NbCl5's Nb bonded to 5 Cl; its sort is unchecked against measurements", "r²SCAN": -0.91, "HSE06": -0.86, "PBEsol": -0.98}, {"member": "TaCl5", "note": "4f7/2 of Ta in TaCl5, bonded to 5 Cl, and to O of the surface; counted from free TaCl5's Ta bonded to 5 Cl; its sort is unchecked against measurements", "r²SCAN": -0.98, "HSE06": -0.93, "PBEsol": -1.04}], "agreement": {"margin": 0.1, "all methods": {"on_each_member's_sign": {"agree": 2, "disagree": 0}, "on_each_pair's_order": {"agree": 0, "disagree": 0, "too_close_to_tell": 1}}, "HSE06 against r²SCAN": {"on_each_member's_sign": {"agree": 2, "disagree": 0}, "on_each_pair's_order": {"agree": 0, "disagree": 0, "too_close_to_tell": 1}, "mean_difference": 0.05, "mean_absolute_difference_as_percent_of_the_mean_size": 5.3, "mean_absolute_difference_in_changes_between_members_as_percent_of_their_mean_size": null}, "PBEsol against r²SCAN": {"on_each_member's_sign": {"agree": 2, "disagree": 0}, "on_each_pair's_order": {"agree": 0, "disagree": 0, "too_close_to_tell": 1}, "mean_difference": -0.065, "mean_absolute_difference_as_percent_of_the_mean_size": 6.9, "mean_absolute_difference_in_changes_between_members_as_percent_of_their_mean_size": null}}}, {"quantity": "Cl 2p3/2 binding energy from the clean face's vacuum level, in eV", "methods_and_checks": ["Plane-wave PAW DFT in VASP 6.6.1, as the difference of total energies with and without a core hole, corrected on a surface for the hole's periodic images. Each functional takes the same structure, which r²SCAN+rVV10 in our DFT code relaxed, mostly from a learned potential's proposal. Each element's binding energies are tied to one measured line, so the functionals' agreement on their size shows little, and it's their changes between members that test them. The runs have a frozen core, and on our test molecules r²SCAN's 2p shifts of Al, Si, P and S were on average 6 to 7% larger than all-electron PySCF's, by up to 0.6 eV, and some metals' were off by as large a share or more. A small shift whose initial- and final-state parts nearly cancel can be off by a larger one. A member with unlike atoms of an element gives the sort that its note names. Unless the quantity names an element, that atom can be of another element from one member to the next, as the one that binds comes first. Outside metals each face has its own zero, its vacuum level, so a change of binding energy between faces includes that of their potentials, and spectra wouldn't show it as it stands. Members can differ in their site and coverage, and their own records have the known errors."], "members": [{"member": "NbCl5", "note": "2p3/2 of Cl in NbCl5, bonded to Nb; the mean of 4 at 204.48 and 1 at 205.05 in r²SCAN; its sort is unchecked against measurements", "r²SCAN": 204.6, "HSE06": 204.65, "PBEsol": 204.57}, {"member": "MoCl5", "note": "2p3/2 of Cl in MoCl5, bonded to Mo; its sort is unchecked against measurements", "r²SCAN": 204.9, "HSE06": 204.94}, {"member": "TaCl5", "note": "2p3/2 of Cl in TaCl5, bonded to Ta; the mean of 4 at 204.52 and 1 at 205.06 in r²SCAN; its sort is unchecked against measurements", "r²SCAN": 204.63, "HSE06": 204.66, "PBEsol": 204.6}], "agreement": {"margin": 0.1, "all methods": {"on_each_member's_sign": {"agree": 3, "disagree": 0}, "on_each_pair's_order": {"agree": 2, "disagree": 0, "too_close_to_tell": 1}}, "HSE06 against r²SCAN": {"on_each_member's_sign": {"agree": 3, "disagree": 0}, "on_each_pair's_order": {"agree": 2, "disagree": 0, "too_close_to_tell": 1}, "mean_difference": 0.04, "mean_absolute_difference_as_percent_of_the_mean_size": 0.0, "mean_absolute_difference_in_changes_between_members_as_percent_of_their_mean_size": 6.7}, "PBEsol against r²SCAN": {"on_each_member's_sign": {"agree": 2, "disagree": 0}, "on_each_pair's_order": {"agree": 0, "disagree": 0, "too_close_to_tell": 1}, "mean_difference": -0.03, "mean_absolute_difference_as_percent_of_the_mean_size": 0.0, "mean_absolute_difference_in_changes_between_members_as_percent_of_their_mean_size": null}}}, {"quantity": "shift from the substrate's own line, of a surface atom that the species has changed, in eV", "methods_and_checks": ["Plane-wave PAW DFT in VASP 6.6.1, as the difference of total energies with and without a core hole, corrected on a surface for the hole's periodic images. Each functional takes the same structure, which r²SCAN+rVV10 in our DFT code relaxed, mostly from a learned potential's proposal. Each element's binding energies are tied to one measured line, so the functionals' agreement on their size shows little, and it's their changes between members that test them. The runs have a frozen core, and on our test molecules r²SCAN's 2p shifts of Al, Si, P and S were on average 6 to 7% larger than all-electron PySCF's, by up to 0.6 eV, and some metals' were off by as large a share or more. A small shift whose initial- and final-state parts nearly cancel can be off by a larger one. A member with unlike atoms of an element gives the sort that its note names. Unless the quantity names an element, that atom can be of another element from one member to the next, as the one that binds comes first. Outside metals each face has its own zero, its vacuum level, so a change of binding energy between faces includes that of their potentials, and spectra wouldn't show it as it stands. Members can differ in their site and coverage, and their own records have the known errors."], "members": [{"member": "NbCl5", "note": "1s of surface O bonded to H and Si, and to Nb of the species; its sort is unchecked against measurements", "r²SCAN": 0.37, "HSE06": 0.43, "PBEsol": 0.34}, {"member": "MoCl5", "note": "1s of surface O bonded to H and Si, and to Mo of the species; its sort is unchecked against measurements", "r²SCAN": 0.57, "HSE06": 0.65}, {"member": "TaCl5", "note": "1s of surface O bonded to H and Si, and to Ta of the species; its sort is unchecked against measurements", "r²SCAN": 0.49, "HSE06": 0.55, "PBEsol": 0.46}], "agreement": {"margin": 0.1, "all methods": {"on_each_member's_sign": {"agree": 3, "disagree": 0}, "on_each_pair's_order": {"agree": 2, "disagree": 0, "too_close_to_tell": 1}}, "HSE06 against r²SCAN": {"on_each_member's_sign": {"agree": 3, "disagree": 0}, "on_each_pair's_order": {"agree": 2, "disagree": 0, "too_close_to_tell": 1}, "mean_difference": 0.0667, "mean_absolute_difference_as_percent_of_the_mean_size": 14.0, "mean_absolute_difference_in_changes_between_members_as_percent_of_their_mean_size": 10.0}, "PBEsol against r²SCAN": {"on_each_member's_sign": {"agree": 2, "disagree": 0}, "on_each_pair's_order": {"agree": 1, "disagree": 0}, "mean_difference": -0.03, "mean_absolute_difference_as_percent_of_the_mean_size": 7.0, "mean_absolute_difference_in_changes_between_members_as_percent_of_their_mean_size": 0.0}}}]}